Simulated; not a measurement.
{"material": "Fm-3m PaN(111) on P4/mmm Sr₂Nb₅O₉(001)", "family": "joints between two conductors", "design": {"substrate": "Sr2Nb5O9", "film": "PaN", "fit": 1}, "method": "One abrupt interface between two stoichiometric slabs in vacuum, at 0 K, with the film strained to the substrate. Indices are on the axes of each space group's standard setting. Each crystal was relaxed beforehand in r²SCAN+rVV10 in VASP. The learned potential PET-MAD ranked its faces and endings, and with D3 chose the arrangement, and but for magnetic metals and some other magnets set the film's thinning and inner displacements and each slab's far face, which DFT holds as they are. r²SCAN+rVV10 in our DFT code (PAW, 480 eV, dipole correction) relaxed up to 6 Å on each side of the interface, and the same atoms of each slab alone, for up to three pairs of endings. The values are those of the pair with the highest work of separation less the cost of its two cuts, which is the potential's less what the bare slabs gain in DFT.", "check_against_measurements": {"summary": "The works were compared with published values for 30 pairs. The 6 pairs of solid elements, whose values rest on estimated surface energies, were 0.27 J/m² off (root mean square), but the 24 of a metal on a carbide, nitride or boride, mostly measured as liquid drops and then raised by 28% (the median by which the solid metals' calculated surface energies exceed their liquids' measured surface tensions), were 1.3 J/m² too high on average, and their differences hardly beat predicting none (1.15 against 1.26 J/m²). The work functions of 41 faces, nearly all of elements, were 0.31 eV off, and 0.11 eV too low on average. Works between other compounds, and the distance, are unchecked. About a fifth of the library was added after this comparison: most of its magnets, ordered alloys and semimetals, every crystal of over 24 atoms, and those with Pr, Nd or a noble gas.", "properties": {"work of separation": {"bar": "missed, with an error in a change of 1.18 J/m², against a bar of 0.45 and 1.44 for predicting no change", "least_change_taken_as_resolved": "1.45 J/m²"}, "contact potential": {"bar": "missed, with an error in a change of 0.41 eV, against a bar of 0.30 and 0.82 for predicting no change", "least_change_taken_as_resolved": "0.45 eV"}}}, "warnings": ["Nothing tests how far the two crystals would react in time, or whether this interface could be grown. Other faces, endings or oxygen contents can give very different values."], "substrate": {"formula": "Sr2Nb5O9", "space_group": "P4/mmm", "lattice_lengths_A": [4.14, 4.14, 12.001], "face": "(001)", "cells_in_the_ending": 1, "outer_planes_before_relaxing": "NbO₂, Nb₂O at 2.1 Å", "on_the_relaxed_bare_face": "each element's outermost atom lies at a depth of 0.0 Å for O, 0.1 Å for Nb and 5.9 Å for Sr", "bare_work_function_eV": 2.93}, "film": {"formula": "PaN", "space_group": "Fm-3m", "lattice_lengths_A": [4.935, 4.935, 4.935], "face": "(111)", "cells_in_the_ending": 1, "outer_planes_before_relaxing": "Pa, N at 1.4 Å, Pa at 2.8 Å", "on_the_relaxed_bare_face": "each element's outermost atom lies at a depth of 0.0 Å for Pa and 1.4 Å for N", "note": "The lattice lengths are the unstrained crystal's, and the bare levels the strained film's.", "bare_work_function_eV": 3.25}, "fit": "5 cells of PaN(111) on 3 of Sr₂Nb₅O₉(001), with [1-21] along [110], in 51.4 Å² and 98 atoms; the film is strained by +0.7% and −3.1% in the plane and +2.0% along its normal", "values": {"work_of_separation_J_per_m2": 2.5, "shortest_distance_across_A": 2.4, "contact_potential_eV": 0.32}, "standard_errors": {}, "definitions": {"work_of_separation_J_per_m2": "The energy to part the interface into two relaxed slabs, with the film still strained.", "shortest_distance_across_A": "The shortest distance between an atom of the substrate and one of the film.", "contact_potential_eV": "The film's work function less the substrate's, on the bare faces that join."}, "search": ["the learned potential PET-MAD, with D3's dispersion, relaxed 32 placings of 4 pairs of endings, and has a work of separation of 2.75 J/m² for this one", "Sr₂Nb₅O₉ ends, before relaxing and in one cell of its face, in NbO₂, Nb₂O at 2.1 Å", "PaN ends, before relaxing and in one cell of its face, in Pa, N at 1.4 Å, Pa at 2.8 Å"], "other_endings": ["in the same DFT with Sr₂Nb₅O₉ ending in SrO, NbO₂ at 2.0 Å and PaN ending in N, Pa at 1.4 Å, N at 2.8 Å, which ranks 0.80 J/m² behind: contact potential +3.19 eV and work of separation 1.48 J/m², with a bare work function of 1.52 eV for Sr₂Nb₅O₉, a bare work function of 4.71 eV for PaN and N–Sr nearest across (its joined cell's furthest atom, of O, moved 0.49 Å)", "in the same DFT with Sr₂Nb₅O₉ ending in SrO, NbO₂ at 2.0 Å, which ranks 1.24 J/m² behind: contact potential +1.73 eV and work of separation 1.25 J/m², with a bare work function of 1.52 eV for Sr₂Nb₅O₉ and Pa–O nearest across (its joined cell's furthest atom, of Sr, moved 0.60 Å)"], "bonding": "shortest distance across 2.40 Å (Pa–O, the film's atom first); contacts within 1.17 times their covalent radii and 0.7 Å of both atoms' shortest: Pa–O 13.6 per nm² at 2.40–3.04 Å, Pa–Nb 7.8 per nm² at 2.85–3.11 Å", "structure": {"cell_A": [[4.14, 4.14, 0.0], [-8.28, 4.14, 0.0], [0.0, 0.0, 38.4]], "symbols": "Sr O Nb O O O Sr O O Nb Nb Nb O Nb O O Sr O Nb O O O Sr O O Nb Nb Nb O Nb O O Sr O Nb O O O Sr O O Nb Nb Nb O Nb O O N Pa N Pa N Pa N Pa N Pa N Pa N Pa N Pa N Pa N Pa N Pa N Pa N Pa N Pa N Pa N Pa N Pa N Pa N Pa N Pa N Pa N Pa N Pa N Pa N Pa", "substrate_atoms": 48, "positions_from_the_learned_potential_A": [[-4.12, 4.14, 7.0], [-2.09, 6.19, 6.66], [-2.07, 6.21, 8.61], [-4.14, 6.21, 8.61], [-2.06, 4.14, 8.61], [-2.08, 6.2, 10.56], [-4.14, 4.14, 10.79], [-4.14, 6.21, 12.48], [-2.07, 4.14, 12.48], [-2.07, 6.2, 12.68], [-4.14, 6.21, 14.63], [-2.07, 4.13, 14.63], [-4.14, 4.13, 14.7], [-2.04, 6.24, 16.65], [-4.13, 6.1, 16.77], [-2.18, 4.15, 16.76], [-8.26, 4.14, 7.0], [2.05, 2.05, 6.66], [-6.21, 6.21, 8.61], [-0.0, 2.07, 8.61], [-6.2, 4.14, 8.61], [2.06, 2.06, 10.56], [-8.28, 4.14, 10.79], [0.0, 2.07, 12.49], [-6.21, 4.14, 12.51], [-6.2, 6.21, 12.68], [-0.01, 2.08, 14.63], [-6.21, 4.16, 14.65], [-8.28, 4.14, 14.69], [-6.22, 6.19, 16.71], [-0.02, 2.29, 16.75], [-6.34, 4.14, 16.81], [0.02, 4.14, 7.0], [-2.09, 2.05, 6.66], [-2.07, 2.07, 8.61], [-0.0, 6.21, 8.61], [2.08, 4.14, 8.61], [-2.08, 2.06, 10.56], [0.01, 4.14, 10.79], [-0.0, 6.21, 12.51], [2.07, 4.14, 12.49], [-2.07, 2.07, 12.68], [-4.12, 2.06, 14.64], [2.08, 4.12, 14.64], [0.0, 4.14, 14.69], [-2.09, 2.06, 16.7], [0.0, 6.08, 16.81], [2.29, 4.12, 16.75], [-3.23, 5.04, 31.74], [-1.83, 6.44, 30.84], [-3.78, 6.99, 29.18], [-3.21, 5.06, 27.83], [-1.82, 6.46, 26.35], [-3.75, 7.01, 24.9], [-3.19, 5.09, 23.49], [-1.81, 6.46, 21.98], [-3.74, 6.98, 20.46], [-3.22, 5.05, 18.95], [2.56, 3.39, 31.74], [-0.18, 0.64, 30.84], [-2.12, 1.19, 29.18], [2.59, 3.4, 27.83], [-0.16, 0.66, 26.35], [-2.1, 1.22, 24.9], [2.59, 3.45, 23.45], [-0.1, 0.67, 21.99], [-2.02, 1.32, 20.61], [2.64, 3.69, 19.1], [-6.54, 4.22, 31.74], [-5.15, 5.61, 30.84], [1.19, 2.02, 29.18], [-6.52, 4.23, 27.83], [-5.13, 5.63, 26.35], [1.22, 2.04, 24.9], [-6.47, 4.26, 23.47], [-5.08, 5.68, 21.97], [1.32, 2.11, 20.61], [-6.43, 4.21, 19.19], [0.08, 5.87, 31.74], [-2.66, 3.13, 30.84], [-4.6, 3.68, 29.18], [0.1, 5.89, 27.83], [-2.65, 3.15, 26.35], [-4.58, 3.7, 24.9], [0.12, 5.95, 23.47], [-2.59, 3.19, 21.98], [-4.51, 3.76, 20.6], [0.07, 5.99, 19.18], [-0.75, 2.56, 31.74], [0.65, 3.95, 30.84], [-1.29, 4.51, 29.18], [-0.72, 2.58, 27.83], [0.67, 3.98, 26.35], [-1.27, 4.53, 24.9], [-0.69, 2.59, 23.46], [0.68, 4.03, 21.99], [-1.3, 4.54, 20.46], [-0.45, 2.63, 19.1]], "relaxed_positions_A": [[-4.12, 4.14, 7.0], [-2.09, 6.19, 6.66], [-2.07, 6.21, 8.61], [-4.14, 6.21, 8.61], [-2.06, 4.14, 8.61], [-2.08, 6.2, 10.56], [-4.14, 4.14, 10.79], [-4.15, 6.21, 12.5], [-2.08, 4.14, 12.49], [-2.08, 6.2, 12.68], [-4.15, 6.21, 14.64], [-2.08, 4.14, 14.64], [-4.15, 4.14, 14.66], [-2.06, 6.24, 16.69], [-4.15, 6.19, 16.77], [-2.16, 4.14, 16.72], [-8.26, 4.14, 7.0], [2.05, 2.05, 6.66], [-6.21, 6.21, 8.61], [-0.0, 2.07, 8.61], [-6.2, 4.14, 8.61], [2.06, 2.06, 10.56], [-8.28, 4.14, 10.79], [-0.01, 2.07, 12.5], [-6.22, 4.14, 12.51], [-6.21, 6.21, 12.68], [-0.01, 2.07, 14.65], [-6.22, 4.14, 14.65], [-8.29, 4.14, 14.66], [-6.24, 6.19, 16.69], [-0.02, 2.16, 16.75], [-6.24, 4.14, 16.78], [0.02, 4.14, 7.0], [-2.09, 2.05, 6.66], [-2.07, 2.07, 8.61], [-0.0, 6.21, 8.61], [2.08, 4.14, 8.61], [-2.08, 2.06, 10.56], [0.01, 4.14, 10.79], [-0.01, 6.21, 12.51], [2.07, 4.14, 12.49], [-2.08, 2.07, 12.67], [-4.14, 2.07, 14.64], [2.06, 4.14, 14.64], [-0.01, 4.14, 14.65], [-2.09, 2.07, 16.69], [-0.0, 6.14, 16.77], [2.15, 4.14, 16.73], [-3.07, 5.0, 31.73], [-1.67, 6.39, 30.83], [-3.61, 6.94, 29.17], [-3.05, 5.01, 27.82], [-1.66, 6.41, 26.34], [-3.59, 6.97, 24.89], [-3.04, 5.03, 23.44], [-1.66, 6.42, 22.01], [-3.58, 6.96, 20.53], [-3.05, 4.96, 19.04], [2.73, 3.34, 31.73], [-0.02, 0.59, 30.83], [-1.96, 1.15, 29.17], [2.75, 3.36, 27.82], [-0.0, 0.62, 26.34], [-1.93, 1.17, 24.89], [2.77, 3.4, 23.43], [0.03, 0.65, 22.0], [-1.88, 1.22, 20.52], [2.83, 3.54, 19.08], [-6.38, 4.17, 31.73], [-4.99, 5.56, 30.83], [1.35, 1.98, 29.17], [-6.36, 4.19, 27.82], [-4.97, 5.59, 26.34], [1.38, 2.0, 24.89], [-6.33, 4.21, 23.44], [-4.95, 5.62, 21.99], [1.47, 2.08, 20.53], [-6.31, 4.19, 19.18], [0.24, 5.83, 31.73], [-2.5, 3.08, 30.83], [-4.44, 3.63, 29.17], [0.26, 5.84, 27.82], [-2.48, 3.1, 26.34], [-4.42, 3.65, 24.89], [0.27, 5.87, 23.44], [-2.46, 3.11, 21.99], [-4.38, 3.69, 20.61], [0.19, 5.9, 19.16], [-0.59, 2.51, 31.73], [0.81, 3.91, 30.83], [-1.13, 4.46, 29.17], [-0.56, 2.53, 27.82], [0.83, 3.93, 26.34], [-1.11, 4.48, 24.89], [-0.53, 2.56, 23.44], [0.86, 3.96, 22.0], [-1.11, 4.48, 20.56], [-0.39, 2.58, 19.13]], "largest_force_eV_per_A": 0.041}, "run_times": ["structure search with the learned potential PET-MAD and D3 (98 atoms): 155 s on 16 vCPUs (AMD EPYC).", "r²SCAN+rVV10 relaxation of a slab in our DFT code, 7 runs (48 to 98 atoms): 137 to 5,587 s each on 16 vCPUs (Intel Xeon).", "r²SCAN+rVV10 single point of a slab in our DFT code, 6 runs (48 to 98 atoms): 171 to 2,335 s each on 16 vCPUs (Intel Xeon).", "r²SCAN+rVV10 relaxation of a slab in our DFT code (48 atoms): 103 s on 16 vCPUs (Intel Xeon).", "r²SCAN+rVV10 single point of a slab in our DFT code (48 atoms): 54 s on 16 vCPUs (Intel Xeon)."]}